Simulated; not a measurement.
{"formula": "V(BF4)2", "space_group": "C2/m", "property": "electronic permittivity and Born charges", "method": {"name": "HSE06 perturbation theory, with the ions held, on the structure from r²SCAN+U+rVV10 (U = 1 eV on V), in its magnetic order", "program": "dft", "known_error": "In our tests of HSE06 on 15 magnetic insulators, beside four in which it gave no value or didn't finish, the electronic permittivity was typically 6% from the measured one, and no crystal's mean error was much over 10%, except in two compounds of Eu, whose values were 20 and 51% too high, but no tested crystal was made of layers or chains."}, "notes": ["The indices and the reflectance, at normal incidence, hold well below the gap and above the vibrations, and the polarisability is by Clausius and Mossotti's relation. A single permittivity is a mean over directions, and the single index and the reflectance follow from the mean electronic permittivity. The principal indices are listed lowest first, and the birefringence is their spread.", "Tensors have x along a and y in the plane of a and b, and a Born tensor is that of the atom at its site's listed position, with a row for each direction of the field. An element's sites are numbered in the structure's order.", "The structure's stability wasn't tested in HSE06.", "The remaining notes are on the crystal's structure and ground state.", "In our tests on five chlorides and bromides, the gap in r²SCAN with a U was up to 1.5 eV too narrow. We have tested no fluoride, whose gap may be several eV too narrow.", "r²SCAN+U+rVV10 can choose the wrong magnetic order, or give one to a crystal that really has none."], "caution": "The crystal's structure or ground state is in some doubt; see the notes after the results.", "values": {"electronic_permittivity": 1.92, "refractive_index": 1.39, "principal_refractive_indices": [1.355, 1.391, 1.414], "birefringence": 0.058, "reflectance_below_the_gap": 0.026, "electronic_polarisability_Å3_per_formula_unit": 7.08, "electronic_permittivity_tensor": [[1.96, 0, -0.03], [0, 1.84, 0], [-0.03, 0, 1.98]], "born_charges_e": [{"site": "V", "mean": 2.15, "tensor": [[2.37, 0, -0.26], [0, 1.55, 0], [-0.17, 0, 2.53]]}, {"site": "B", "mean": 2.32, "tensor": [[2.43, 0, -0.02], [0, 1.94, 0], [-0.16, 0, 2.59]]}, {"site": "F1", "mean": -0.94, "tensor": [[-0.61, 0, -0.22], [0, -0.47, 0], [-0.23, 0, -1.73]]}, {"site": "F2", "mean": -0.8, "tensor": [[-1.16, 0, -0.22], [0, -0.61, 0], [-0.2, 0, -0.64]]}, {"site": "F3", "mean": -0.83, "tensor": [[-0.92, 0.1, 0.3], [0.1, -0.82, -0.09], [0.34, -0.12, -0.74]]}]}, "structure": {"cell": {"a": 9.36, "b": 5.703, "c": 4.84, "beta": 102.56}, "sites": [["V", "2a", 0, 0, 0], ["B", "4i", 0.1997, 0, 0.6707], ["F", "4i", 0.1616, 0, 0.3708], ["F", "4i", 0.3462, 0, 0.7625], ["F", "8j", 0.13, 0.1951, 0.7719]], "relaxed_in": "r²SCAN+U+rVV10 (U = 1 eV on V)", "starting_structure": "a calculated one from the Alexandria database"}, "ground_state": {"method": "r²SCAN+U+rVV10", "program": "dft", "energy_above_hull_meV_per_atom": 37, "magnetic_order": "ferromagnetic", "kind_of_order_is_decided_in_this_method": false}, "notes_on_the_results": {"notes": ["The remaining notes are on the crystal's structure and ground state.", "The crystal's relaxation moved far from the starting structure.", "The crystal lies 37 meV per atom above another structure of this formula, one built by analogy with a form of HgB₂F₈, in space group C2/c.", "The magnetic order is undecided, since the lowest states are too close to rank with confidence."]}, "run_times": {"this_property": ["HSE06 single point (11 atoms, 24 k-points, spin-polarised): 13 s on 16 vCPUs (Intel Xeon).", "HSE06 DFPT permittivity and Born charges with their ground state (11 atoms, 24 k-points, further k-points of its own for the field's response, spin-polarised): 99 s on 16 vCPUs (Intel Xeon).", "Together these used 30 vCPU-minutes."]}}